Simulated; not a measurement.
{"formula": "Na14Mg2Te9", "space_group": "P-3", "property": "point defect", "of": {"defect": "Al on Mg's site"}, "method": {"name": "HSE06 supercell at one k-point, with the atoms held where r²SCAN+rVV10 left them after a search in PBEsol, and corrected for its size", "program": "VASP 6.6.1, with our DFT code for the band gap and the permittivities, and pydefect 0.10.1 for the correction"}, "notes": ["Charges from +1 to −1 were calculated, in a supercell of 75 atoms whose images lie 15.1 Å apart. There, at one mean-value k-point, away from Γ, VASP relaxed ten defect structures with PBEsol, and then, with r²SCAN+rVV10, the best at each charge that the defect held. A relaxation stops, often at its first step in the second functional, once it is predicted to gain under 4 meV more in the first or 8 meV in the second, and that gain is counted. One that runs out of steps may have up to 50 meV left. The size correction (after Kumagai and Oba) uses a static permittivity of 6.5 to 6.7 by axis.", "Only the nearest neighbours are listed, so longer bonds may be left out.", "The remaining notes are on the crystal's structure and ground state.", "The gap in r²SCAN+rVV10 is typically 20 to 30% too narrow, by our tests.", "With spin–orbit coupling a gap in r²SCAN+rVV10 is usually too narrow, so it needn't be nearer the real one than the gap without."], "caution": "Some of these results are doubtful; see the notes after them.", "structure": {"cell": {"a": 8.786, "c": 12.303}, "sites": [["Na", "2c", 0, 0, 0.251], ["Na", "6g", 0.0241, 0.3498, 0.0891], ["Na", "6g", 0.0538, 0.682, 0.4078], ["Mg", "2d", "1/3", "2/3", 0.7422], ["Te", "1a", 0, 0, 0], ["Te", "2d", "1/3", "2/3", 0.9715], ["Te", "6g", 0.0465, 0.6938, 0.6629]], "relaxed_in": "r²SCAN+rVV10", "starting_structure": "a calculated one from the Alexandria database"}, "values": {"host_band_gap_eV": 3.03, "stable_charges": null, "transition_levels": [{"charges": "+1/0", "above_valence_band_eV": null, "below_conduction_band_eV": null}, {"charges": "0/-1", "above_valence_band_eV": null, "below_conduction_band_eV": null}]}, "ground_state": {"method": "r²SCAN+rVV10", "program": "our DFT code", "energy_above_hull_meV_per_atom": 7, "magnetic_order": "none"}, "notes_on_the_results": {"notes": ["VASP then ran HSE06 on four of the defect's structures and on the perfect cell, with the atoms held. Those are the states that were stable in r²SCAN or might become so, and the hybrid hasn't tested any other charge. The valence-band top is the perfect cell's highest level, moved by r²SCAN's step from its k-point to the true top, and the gap of 3.0 eV is HSE06's by our DFT code. These values leave out spin–orbit coupling, which narrows the ground state's gap by 0.23 eV.", "As the Fermi level rises through the gap, the defect's charge seems to go from +1 to 0, then −1. (+1/0) isn't settled: at a charge of 0, the study in r²SCAN, with self-interaction taken out, traps its electron, and the hybrid binds it less than that study does, and by under 0.6 eV if at all, on a structure from that study. Whatever that state's energy, the charges +1 and −1 cross 2.94 eV above the valence-band top and 0.08 eV below the conduction-band bottom, so the donor level is at least that deep. (0/−1) isn't settled: at a charge of 0, the study in r²SCAN, with self-interaction taken out, traps its electron, and the hybrid binds it less than that study does, and by under 0.6 eV if at all, on a structure from that study. The charge of −1 may not be stable at all, since the state at a charge of 0 may lie lower.", "Counting from the valence-band top, the study from r²SCAN+rVV10's energies, in the same gap, has (+1/0) at 2.35 eV. That study's energy at a charge of 0 isn't plain r²SCAN's, whose self-interaction tends to spread a carrier. The trapped electron's energy is taken from its orbital, as calculated in the same structure without that carrier. Not all of that study's levels are settled.", "At a charge of +1, it has 4 Te at 2.66 Å, where Mg had 4 Te at 2.82 Å. At a charge of −1, it has 4 Te at 3.04 to 3.34 Å and 3 Na at 3.40 to 3.46 Å, where Mg had 4 Te at 2.82 Å.", "With self-interaction taken out, the study in r²SCAN traps an electron 0.68 eV from the conduction-band bottom, at a charge of 0. Methods can differ by half an eV or more on such a carrier, even on one structure.", "These further numbers aren't settled. A state at a charge of 0 isn't counted, since a carrier is bound less than in r²SCAN with its self-interaction taken out. If it is counted, then by HSE06's own states, at +1, 0 and −1, (+1/0) lies 0.13 eV below the conduction-band bottom, and (0/−1) lies 0.03 eV below the conduction-band bottom.", "No starting structure put a second electron into the first one's distortion, so a state with two may lie lower than any here, which would deepen its level or add one.", "HSE06 often makes so wide a gap too narrow, by a few tenths of an eV or, in the widest, by over 2 eV, so levels may lie further from one edge or both than is given, and one just inside the true gap may be missed.", "The remaining notes are on the crystal's structure and ground state.", "The ground state's band edges weren't searched for again with spin–orbit coupling, so its gap with that may be too wide."], "on_the_method": {"known_error": "Twenty donors' levels were 0.13 eV from measured ones on average, but the eight deeper than 0.1 eV were 0.3 off and the worst 1.2."}}, "run_times": {"this_property": ["Our DFT code, r²SCAN single point (25 atoms, 18 k-points): 22 s on 4 vCPUs (Intel Xeon).", "Our DFT code, r²SCAN single point (25 atoms, 48 k-points): 14 s on 16 vCPUs (Intel Xeon).", "Our DFT code, r²SCAN single point with band energies, 3 runs (25 atoms): from 15 s (24 k-points, bands at 4 k-points) to 28 s (18 k-points, bands at 37 k-points) on 16 vCPUs (Intel Xeon), summing to 67 s.", "Our DFT code, HSE06 single point with band energies (25 atoms, 18 k-points, bands at 2 k-points): 3.5 min on 32 vCPUs (Intel Xeon).", "Our DFT code, r²SCAN DFPT Γ-point phonons, permittivity and Born charges with their ground state (25 atoms, 18 k-points, further k-points of its own for the field's response): 3.1 min on 16 vCPUs (Intel Xeon).", "pydefect, finite-size charge corrections, 16 runs: 2 to 4 s each on 4 vCPUs, summing to 36 s.", "Its runs, timed or not, include those on the perfect crystal, and the semilocal search for the defect's structures."]}}